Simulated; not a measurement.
{"material": "amorphous SiO₂/largely crystalline HfO₂ with an oxide layer of 75% Pr and 25% Ba", "family": "dipole layers between amorphous silica and largely crystalline hafnia", "design": {"dopant": "Ba", "codopant": "Pr", "share": 75}, "added_cations_1e14_per_cm2": {"Ba": 1.81, "Pr": 5.44}, "method": "Learned potentials made this structure. NEP89 quenched the two films, and PET-MAD relaxed them, and then, with every mass set to 25 u, melted the middle of the stack at 5000 K, held it at 3200 K for 4.5 ps, cooled it to 1400 K in 9 ps and then to 100 K, and relaxed it. r²SCAN in our DFT code at 500 eV (PAW, Γ point, dipole correction) then relaxed it for up to 12 steps, towards 0.12 eV/Å. Atoms tagged 0 stayed where the potentials put them, and those tagged 2 moved as one body. The undoped stacks' and crystalline oxides' values were calculated beforehand in our DFT code, with the same PAW files. A threshold shift is the vacuum step of a blank, which is the same stack with a layer of HfO₂, less this stack's. The learned potential is poor for open 4f shells, so it melted La in place of Pr, and only the DFT relaxation tells the two apart. There Pr is trivalent, with its 4f electrons held in the core, so their levels are left out of the gap.", "check_against_measurements": "This method missed its check: for six elements, differences between mean shifts were 0.32 V off, where 0.25 was allowed and predicting no change gives 0.44. That supports a large change's direction, and not its size. The other quantities are unchecked. No measured shift was compared for Ba. No measured shift was compared for Pr.", "limits": "There is no silicon channel, gate metal or fixed charge, and the layer was put at the interface by hand. The potentials have no explicit long-range electrostatics. PET-MAD's energies favour large dipoles more than r²SCAN's do, so it probably exaggerates differences between layers. The slab's free faces can set its gap. The melt's height is fixed by an assumed volume for each oxide, which the added thickness mostly repeats.", "note": "This is one small glass. Its step scatters from glass to glass by 0.6 to 1.2 V, depending on the layer, so only the mean of many is a prediction. A state's shares are as our DFT code divides it among the atoms, and another division would give other shares.", "caution": "Some of these results are doubtful; see the notes after them.", "zero_of_the_shifts": "The blank only adds HfO₂ to HfO₂, which should shift nothing, yet its vacuum step lies 0.26 ± 0.05 V from that of the stack with no layer, for an unknown cause. So the zero of these shifts is unsure by about that much, and those from the blank were mostly more negative than the measured ones.", "threshold_shift_of_all_cells_V": {"mean": -0.905, "standard_error": 0.081, "cells": 128, "mean_from_the_stack_with_no_layer": -0.641}, "r2SCAN": {"vacuum_step_hafnia_less_silica_eV": -0.449, "slab_gap_eV": 3.959, "highest_filled_state_shares": {"O": 0.95, "Si": 0.0, "Hf": 0.05, "Pr": 0.0, "Ba": 0.0}, "lowest_empty_state_shares": {"O": 0.54, "Si": 0.08, "Hf": 0.01, "Pr": 0.32, "Ba": 0.04}, "threshold_shift_V": -0.841, "largest_force_left_eV_per_angstrom": 0.658, "dopants": {"Ba": {"effective_coordination_number": 5.59, "oxygen_bond_angstrom": 2.745, "share_of_its_oxygens_on_Si": 0.79, "share_of_its_oxygens_on_Hf": 0.14}, "Pr": {"effective_coordination_number": 5.59, "oxygen_bond_angstrom": 2.433, "share_of_its_oxygens_on_Si": 0.57, "share_of_its_oxygens_on_Hf": 0.46}}, "Si_O_Si_bridges": 41, "oxygens_on_one_Si": 14, "O_O_bonds": 0}, "structure_from_the_learned_potentials": {"cell_angstrom": [10.5, 10.5, 29.0], "elements": "O O O Si O Si Si Si Si O O O Si O O Si O O Si O Si O O Si O Si O Si O Si O O O O O Si O O Si O Si O O O O O O Si O O O O O O O Si O Si Si Si Si O Si O O O O O Si O O O O Hf O Hf Hf O O O O O O O O O Hf Hf O O O Hf O Hf O O O O Hf O Hf O O O Hf O Hf Hf O O O O Hf Hf Hf O Hf Hf O Hf O O O Hf Hf Hf O O O Hf O Hf O O O O O O O O Hf O O O O O O Pr Ba O Ba O Pr O Pr O Pr O O Pr Pr O O", "tags": "1010011110010111110000110000100011111101010100100001000111101011010101002212212212222111212111222221221121112122122111121111221212211121211112221111111111111111111", "positions_angstrom": [[2.372, 4.97, 10.326], [8.64, 5.703, 7.421], [2.085, 9.76, 9.043], [5.654, 4.928, 6.612], [6.681, 10.021, 8.721], [5.298, 0.323, 8.455], [3.605, 4.416, 11.266], [2.604, 8.668, 14.609], [1.284, 4.62, 9.07], [6.353, 4.644, 8.058], [8.553, 8.902, 7.303], [5.024, 4.76, 10.546], [1.719, 0.686, 8.402], [7.978, 2.738, 14.129], [7.682, 0.511, 11.74], [8.895, 10.048, 11.404], [4.367, 9.672, 7.816], [8.446, 8.552, 11.955], [2.967, 1.622, 5.833], [2.766, 3.223, 5.522], [8.082, 9.222, 8.8], [2.188, 3.916, 7.891], [7.914, 7.768, 9.561], [1.36, 9.894, 12.292], [8.873, 7.211, 5.274], [7.969, 4.474, 8.268], [9.904, 9.843, 5.262], [2.728, 4.519, 6.476], [10.261, 2.152, 15.405], [0.227, 0.651, 5.803], [0.451, 7.987, 6.644], [4.494, 1.259, 5.34], [5.669, 1.358, 13.42], [9.143, 10.008, 9.767], [7.779, 4.367, 9.931], [3.378, 8.754, 8.797], [1.811, 1.657, 9.709], [9.554, 6.232, 11.297], [8.563, 2.838, 5.88], [3.37, 5.021, 12.728], [8.208, 5.837, 5.85], [4.538, 0.871, 9.908], [2.876, 1.287, 7.427], [6.691, 3.701, 12.206], [8.455, 3.114, 7.494], [5.592, 3.574, 5.746], [1.571, 9.868, 13.955], [9.53, 8.482, 6.09], [0.432, 0.506, 7.419], [6.58, 5.996, 5.803], [1.726, 0.815, 5.141], [4.174, 8.567, 10.194], [4.114, 5.325, 6.737], [0.811, 6.047, 8.43], [7.326, 1.817, 5.465], [8.737, 2.766, 15.627], [1.919, 7.218, 14.328], [3.122, 1.418, 10.633], [8.307, 7.167, 11.043], [1.43, 6.865, 7.178], [6.407, 2.8, 13.587], [1.761, 5.754, 6.027], [6.566, 4.812, 11.008], [0.073, 3.828, 9.676], [8.563, 4.352, 5.195], [6.944, 6.319, 11.506], [5.712, 1.647, 7.579], [2.422, 8.782, 16.223], [5.797, 2.002, 6.008], [0.474, 4.783, 14.076], [2.737, 7.598, 7.808], [9.898, 2.016, 5.499], [8.254, 3.071, 22.046], [9.728, 10.07, 23.43], [4.105, 3.11, 18.046], [9.73, 3.07, 23.43], [1.891, 8.32, 22.327], [6.827, 10.052, 18.148], [0.524, 4.818, 23.798], [3.004, 6.57, 22.043], [9.357, 10.221, 18.147], [5.725, 6.572, 21.849], [8.583, 1.321, 23.859], [3.332, 4.82, 23.857], [8.252, 6.573, 22.046], [6.688, 3.001, 18.18], [5.412, 3.13, 19.742], [2.886, 8.377, 18.36], [0.523, 8.32, 23.801], [6.876, 8.305, 20.118], [5.724, 10.07, 21.849], [5.481, 10.037, 19.69], [2.471, 4.834, 16.279], [0.22, 6.526, 19.724], [0.477, 3.069, 21.842], [5.772, 1.319, 23.806], [3.006, 3.07, 22.042], [8.583, 8.322, 23.859], [4.478, 3.069, 23.433], [4.341, 1.362, 19.866], [7.141, 1.321, 22.334], [3.331, 1.321, 23.856], [4.335, 8.304, 19.847], [1.54, 3.079, 18.247], [7.143, 4.821, 22.332], [7.927, 1.568, 16.427], [5.529, 6.624, 19.615], [0.203, 10.086, 19.779], [0.475, 10.069, 21.843], [4.341, 4.896, 19.828], [0.475, 6.57, 21.844], [8.584, 4.822, 23.858], [8.25, 8.274, 18.214], [7.139, 8.321, 22.336], [1.893, 4.818, 22.327], [1.618, 1.306, 20.182], [2.836, 4.845, 18.376], [2.824, 1.369, 18.433], [1.633, 4.87, 20.131], [4.475, 10.069, 23.433], [1.642, 8.35, 20.101], [1.455, 10.191, 18.172], [6.886, 6.598, 18.074], [8.162, 4.727, 18.431], [1.892, 1.32, 22.326], [9.728, 6.57, 23.43], [9.589, 8.287, 19.748], [5.772, 4.819, 23.803], [5.519, 3.556, 14.743], [4.476, 6.568, 23.433], [5.727, 3.069, 21.848], [8.098, 1.306, 18.589], [9.58, 4.807, 19.98], [9.384, 6.356, 18.077], [3.33, 8.32, 23.855], [2.984, 1.516, 16.291], [0.523, 1.321, 23.798], [6.84, 1.299, 20.198], [1.49, 6.602, 18.123], [4.047, 6.638, 17.952], [0.204, 3.042, 19.773], [3.003, 10.07, 22.043], [8.252, 10.071, 22.046], [5.771, 8.32, 23.808], [10.369, 0.099, 12.025], [9.348, 8.31, 16.384], [1.413, 8.444, 11.72], [5.264, 9.854, 12.064], [9.381, 2.934, 11.614], [3.476, 2.782, 11.387], [4.481, 6.003, 15.122], [4.078, 8.821, 13.925], [1.17, 6.24, 12.274], [6.877, 4.819, 20.109], [5.342, 1.782, 16.342], [9.579, 1.275, 20.093], [0.19, 6.172, 16.002], [9.261, 2.977, 18.342], [8.649, 4.291, 16.25], [0.13, 10.222, 16.186], [1.884, 3.133, 14.946], [4.053, 10.117, 18.122], [2.698, 0.34, 11.812]]}, "structure_after_r2SCAN": {"cell_angstrom": [10.5, 10.5, 29.0], "elements": "O O O Si O Si Si Si Si O O O Si O O Si O O Si O Si O O Si O Si O Si O Si O O O O O Si O O Si O Si O O O O O O Si O O O O O O O Si O Si Si Si Si O Si O O O O O Si O O O O Hf O Hf Hf O O O O O O O O O Hf Hf O O O Hf O Hf O O O O Hf O Hf O O O Hf O Hf Hf O O O O Hf Hf Hf O Hf Hf O Hf O O O Hf Hf Hf O O O Hf O Hf O O O O O O O O Hf O O O O O O Pr Ba O Ba O Pr O Pr O Pr O O Pr Pr O O", "tags": "1010011110010111110000110000100011111101010100100001000111101011010101002212212212222111212111222221221121112122122111121111221212211121211112221111111111111111111", "positions_angstrom": [[2.358, 4.933, 10.25], [8.64, 5.703, 7.421], [2.122, 9.774, 9.016], [5.654, 4.928, 6.612], [6.681, 10.021, 8.721], [5.305, 0.311, 8.423], [3.669, 4.471, 11.137], [2.686, 8.715, 14.302], [1.242, 4.592, 9.014], [6.353, 4.644, 8.058], [8.553, 8.902, 7.303], [5.038, 4.954, 10.408], [1.719, 0.686, 8.402], [8.005, 2.802, 13.813], [7.505, 0.212, 11.712], [8.9, 10.01, 11.382], [4.38, 9.67, 7.765], [8.732, 8.461, 11.948], [2.967, 1.622, 5.833], [2.766, 3.223, 5.522], [8.082, 9.222, 8.8], [2.188, 3.916, 7.891], [7.868, 7.789, 9.583], [1.312, 10.027, 12.147], [8.873, 7.211, 5.274], [7.969, 4.474, 8.268], [9.904, 9.843, 5.262], [2.728, 4.519, 6.476], [10.526, 2.325, 14.596], [0.227, 0.651, 5.803], [0.451, 7.987, 6.644], [4.494, 1.259, 5.34], [5.676, 1.399, 13.392], [9.145, 10.014, 9.745], [7.81, 4.44, 9.9], [3.397, 8.759, 8.756], [1.811, 1.706, 9.666], [9.661, 6.18, 11.08], [8.563, 2.838, 5.88], [3.426, 5.048, 12.602], [8.208, 5.837, 5.85], [4.536, 0.864, 9.856], [2.876, 1.287, 7.427], [6.573, 3.642, 11.976], [8.455, 3.114, 7.494], [5.592, 3.574, 5.746], [1.609, 9.919, 13.779], [9.53, 8.482, 6.09], [0.432, 0.506, 7.419], [6.58, 5.996, 5.803], [1.726, 0.815, 5.141], [4.192, 8.523, 10.127], [4.114, 5.325, 6.737], [0.811, 6.047, 8.43], [7.326, 1.817, 5.465], [9.053, 2.842, 15.112], [1.944, 7.322, 13.947], [3.143, 1.475, 10.552], [8.408, 7.146, 11.009], [1.43, 6.865, 7.178], [6.405, 2.861, 13.41], [1.761, 5.754, 6.027], [6.577, 4.873, 10.92], [0.012, 3.788, 9.518], [8.563, 4.352, 5.195], [7.061, 6.303, 11.563], [5.712, 1.647, 7.579], [2.669, 8.715, 15.889], [5.797, 2.002, 6.008], [0.592, 4.883, 13.51], [2.737, 7.598, 7.808], [9.898, 2.016, 5.499], [8.437, 3.162, 21.473], [9.911, 10.161, 22.858], [4.232, 3.169, 17.526], [9.913, 3.161, 22.858], [2.074, 8.411, 21.755], [6.62, 10.619, 17.426], [0.707, 4.909, 23.226], [3.187, 6.661, 21.47], [9.242, 10.14, 17.727], [5.908, 6.663, 21.276], [8.766, 1.412, 23.286], [3.514, 4.911, 23.284], [8.435, 6.664, 21.474], [6.86, 3.076, 17.574], [5.576, 3.199, 19.17], [3.049, 8.368, 17.886], [0.706, 8.412, 23.228], [7.069, 8.463, 19.367], [5.906, 10.161, 21.277], [5.566, 10.184, 19.118], [2.636, 4.953, 15.769], [0.401, 6.539, 19.199], [0.66, 3.16, 21.27], [5.955, 1.411, 23.233], [3.189, 3.161, 21.47], [8.766, 8.413, 23.287], [4.66, 3.16, 22.86], [4.459, 1.464, 19.324], [7.324, 1.412, 21.762], [3.513, 1.412, 23.283], [4.533, 8.361, 19.325], [1.656, 3.186, 17.691], [7.325, 4.912, 21.76], [8.528, 1.514, 15.93], [5.706, 6.689, 19.039], [0.283, 10.127, 19.22], [0.658, 10.16, 21.271], [4.518, 4.97, 19.29], [0.658, 6.662, 21.271], [8.767, 4.914, 23.286], [8.498, 8.15, 17.66], [7.322, 8.412, 21.763], [2.076, 4.909, 21.755], [1.752, 1.388, 19.633], [2.998, 4.873, 17.854], [2.891, 1.452, 17.881], [1.812, 4.917, 19.601], [4.658, 10.161, 22.861], [1.801, 8.476, 19.539], [1.371, 10.436, 17.538], [7.037, 6.58, 17.45], [8.322, 4.756, 17.887], [2.075, 1.412, 21.754], [9.911, 6.662, 22.858], [9.783, 8.259, 19.234], [5.955, 4.91, 23.23], [5.572, 3.673, 14.533], [4.658, 6.66, 22.86], [5.91, 3.16, 21.276], [8.219, 1.392, 18.068], [9.735, 4.867, 19.451], [9.563, 6.381, 17.54], [3.513, 8.411, 23.282], [3.109, 1.585, 15.757], [0.706, 1.412, 23.226], [6.977, 1.418, 19.671], [1.669, 6.63, 17.614], [4.244, 6.685, 17.445], [0.358, 3.093, 19.235], [3.186, 10.161, 21.471], [8.435, 10.162, 21.474], [5.954, 8.411, 23.235], [10.3, 0.22, 12.004], [9.503, 8.336, 15.819], [1.329, 8.644, 11.444], [5.324, 9.907, 11.89], [9.582, 3.283, 11.706], [3.587, 2.839, 11.267], [4.786, 6.156, 14.863], [4.154, 8.845, 13.615], [1.318, 6.424, 11.909], [7.051, 4.897, 19.542], [5.418, 1.611, 15.928], [9.715, 1.33, 19.543], [0.386, 6.218, 15.498], [9.412, 3.042, 17.835], [8.984, 4.355, 15.733], [-0.034, 10.456, 15.674], [2.253, 3.295, 14.347], [4.034, 10.185, 17.667], [2.661, 0.476, 11.749]]}, "notes_on_the_results": {"known_limit": "Where our DFT code holds a lanthanide's 4f shell in the core, it uses pslibrary's PAW files with an added f projector. That projector was set by agreement with VASP, so a repeat in VASP isn't wholly independent. "}, "run_times": ["melt and quench of 2 cells with the learned potential PET-MAD, 64 runs (163 atoms): 4,009 to 5,451 s each on 4 vCPUs (AMD EPYC).", "r²SCAN relaxation in our DFT code, 128 runs (163 atoms): 138 to 1,197 s each on 16 vCPUs (AMD EPYC, Intel Xeon).", "HSE06 single point in our DFT code, 4 runs (163 atoms): 580 to 788 s each on 16 vCPUs (AMD EPYC)."]}